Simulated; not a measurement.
{"formula": "BaHfSi3O9", "space_group": "P-6c2", "property": "surface energy and band edges", "of": {"face": "(1 0 -1 0)", "terminations": ["half a plane of O, with O at 0.85 Å and Si at 1.35 Å beneath it as cut", "half a plane of O, with Si at 0.64 Å beneath it as cut"]}, "method": {"name": "r²SCAN on a slab, with HSE06 for the band edges that are marked so", "program": "dft", "known_error": "We haven't tested such a face's values against measurement."}, "notes": ["The cut parts groups that share a corner in the crystal, and leaves the bridging O on only one of them. Such a face may bond again in a way that wasn't found, and lie much lower.", "The surface stress is rough: in our test on one face of a metal, it went from 0.8 to 1.9 N/m with the mesh and the thickness.", "The cut leaves half of one plane on each side, and a face that ends in a whole plane can have very different values.", "The slab's two sides differ, so its energy and stress are their means, and any pair of numbers is in the order of the terminations.", "The slab is bare and stoichiometric. A learned potential (PET-OMat) chose its cut and starting positions, from which r²SCAN relaxed it, with its middle held. A reconstruction may have been missed.", "The values leave out spin–orbit coupling.", "The remaining notes are on the crystal's structure and ground state.", "The gap in r²SCAN is typically 20 to 30% too narrow, by our tests."], "caution": "Some of these results are doubtful; see the notes after them.", "structure": {"cell": {"a": 6.772, "c": 10.021}, "sites": [["Ba", "2a", 0, 0, 0], ["Hf", "2c", "1/3", "2/3", 0], ["Si", "6k", 0.4443, 0.0529, 0.25], ["O", "6k", 0.4202, 0.2827, 0.25], ["O", "12l", 0.0869, 0.4081, 0.1165]], "relaxed_in": "r²SCAN", "starting_structure": "a calculated one from the Materials Project", "slab": {"atoms": 84, "thickness_A": 17.6, "surface_cell": {"a": 6.77, "b": 10.02, "gamma": 90.0}}}, "values": {"mean_surface_energy_J_per_m2": 1.7, "ionisation_energy_eV": null, "electron_affinity_eV": null, "mean_tensile_surface_stress_averaged_over_directions_N_per_m": 0.0, "outer_atoms_move_out_from_slab_middle_A": [{"O": -0.76}, {"O": -0.33}]}, "ground_state": {"method": "r²SCAN", "program": "dft", "energy_above_hull_meV_per_atom": 0, "magnetic_order": "none"}, "notes_on_the_results": {"notes": ["Once relaxed, the slab seems to have an electric field inside, which tilts its levels from one face to the other. So its levels are unreliable, and aren't given as values.", "Relaxing forms new Si–O bonds of 1.67 Å in place of severed ones.", "It moves O atoms by up to 1.3 Å, so the values are of a face that has rearranged, and may no longer end as it was cut.", "The slab has next to no gap, because its faces have states of their own or charge passes between them. Moments or a larger reconstruction could open a gap and lower the energy.", "The surface stress isn't converged with thickness: a thinner slab gives 0.4 N/m.", "The cut breaks 5.9 Ba–O (2.78 Å) and 5.9 Si–O (1.64 Å) bonds per nm², besides 1.5 Ba–O (3.55 Å) contacts, for the two new faces together.", "Another cut of this face, which the learned potential puts about as low or lower, wasn't calculated to the end or failed a check."]}, "run_times": {"this_property": ["The learned potential PET-OMat, first guess at the structure, which DFT may not use (28 atoms): 8 s on 4 vCPUs (AMD EPYC).", "The learned potential PET-OMat, screening and relaxations of candidate slabs, 6 runs: from 3.0 min (at most 128 atoms, 1 face) to 9.8 min (at most 128 atoms, 9 faces) on 16 vCPUs, summing to 37 min.", "r²SCAN single point, 21 runs: from 26 s (56 atoms, 6 k-points, cell with vacuum) to 16 min (140 atoms, 32 k-points, cell with vacuum) on 16 vCPUs (AMD EPYC), summing to 67 min.", "r²SCAN single point, 7 runs: from 23 s (28 atoms, 30 k-points) to 4.7 min (28 atoms, 576 k-points) on 4 vCPUs, summing to 10 min.", "r²SCAN relaxation in a fixed cell, 7 runs (cell with vacuum): from 75 s (112 atoms, 4 k-points, 8 steps) to 5.0 min (168 atoms, 8 k-points, 7 steps) on 16 vCPUs (AMD EPYC), summing to 21 min.", "r²SCAN single point with band energies, 3 runs (cell with vacuum): from 4.2 min (84 atoms, 48 k-points, bands at 14 k-points) to 8.1 min (168 atoms, 15 k-points, bands at 14 k-points) on 16 vCPUs (AMD EPYC), summing to 17 min.", "r²SCAN single point with band energies (28 atoms, 18 k-points, bands at 1 k-point): 13 s on 4 vCPUs (AMD EPYC).", "HSE06 single point with band energies (28 atoms, 18 k-points, bands at 1 k-point): 29 s on 16 vCPUs (AMD EPYC).", "HSE06 single point (56 atoms, 6 k-points, cell with vacuum): 33 min on 16 vCPUs (AMD EPYC).", "HSE06 single point, 2 runs (112 atoms, cell with vacuum): 43 min (4 k-points) and 2.6 h (6 k-points) on 32 vCPUs (AMD EPYC).", "Together these used 153 vCPU-hours.", "These runs were for 7 cuts of its faces together."]}}